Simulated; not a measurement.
{"step": "CH2NH* → CHNH* + H*", "face": "Al₃Ti(110)", "about": "Part of a network of reactions for the thermal atomic layer deposition of Al3Ti on itself. The slab was cut from the crystal at rev-vdW-DF2's lattice (a = 3.833, c = 8.610 Å), and is 8.1 Å thick, with its lowest 57% of atoms held and Al outermost. In rev-vdW-DF2 it had the lowest surface energy of 23 endings of 9 low-index faces that aren't polar, each in its smallest cell, at chemical potentials midway between those of the film's equilibria with its two neighbouring solids. In rev-vdW-DF2's tests of this slab with Cl, CO and an adatom, a finer k-mesh than the energies' moved an energy of adsorption by up to 0.03 eV (1.9%), a wider cell (where the site was the same) by 0.007 eV (0.5%), and more held layers by 0.07 eV (4.5%), where the percentages are of those energies' mean size.", "method": "Plane-wave PAW DFT in our DFT code. rev-vdW-DF2 made the structures and vibrations, from starts that learned potentials proposed, and r²SCAN+rVV10, optB88-vdW and RPBE are single points on those structures. optB88-vdW is close kin to rev-vdW-DF2, so their agreement shows little, and RPBE has no dispersion, so it binds large fragments too weakly. A star marks what is adsorbed. Each fragment is alone in its cell on a clean face, where a film that grows is crowded and rough. Energies are electronic, with no zero-point energy unless they say so. The slab is Al66Ti18, with its lowest 48 atoms held, in a cell of 1.40 nm² by 25 Å, with a dipole correction. Its k-mesh is 2×2 shifted for structures and 3×3 shifted for energies, which are extrapolated from a Gaussian smearing of 0.2 eV. Each energy had a search for lower electronic states. rev-vdW-DF2's also tested for a magnet, and the other methods have spin only where it found one. Wavenumbers are with the slab held still, so by the reduced mass the stretch of a bond to one of its atoms is too low, by up to about half where that atom is much the lighter. Reactants and products are each at their lowest found, and apart, from runs that aren't among those timed here. Free molecules and solids were relaxed in rev-vdW-DF2 too, in cells and meshes of their own, and each method has one cutoff for them and the slab. Atoms count as bonded within 1.22 times the sum of their covalent radii plus 0.1 Å, and hollows of different stacking aren't told apart.", "search": "The learned potential PET-MAD began 18 scans and 40 guesses with the bonds half made, and refined the lowest, which it also tried at 24 other places. Another learned potential climbed from 32 copies of the lowest tops. DFT tried 2 of the lowest paths, and a lower one may exist. Moves between sites and conformers are taken to be faster than the step. One calculator jumped between all these structures, which is the likely cause of any warning on its trajectory's energy.", "known_errors": ["Against 15 barriers of small molecules on Ru, Rh, Ir and NiAl, derived from measurements (three are those of functionals that match molecular beams, one of them RPBE), the mean absolute error was 0.41 eV (46% of the mean size) in rev-vdW-DF2, 0.50 (55%) in r²SCAN+rVV10, 0.35 (39%) in optB88-vdW and 0.16 (18%) in RPBE. On average rev-vdW-DF2 put the 7 from the gas 0.56 eV (77%) too low, the 5 splittings on the surface 0.29 eV (31%) too low and the 3 recombinations 0.28 eV (22%) too high. In rev-vdW-DF2, 29 differences between them of over 0.2 eV (0.87 on average) were 58% off, and 86% had the right sign. So rev-vdW-DF2 missed our pass mark (0.2 eV and 25%, with differences under 50% off and 85% right in sign). RPBE met it. Trends between faces are barely tested. No measured case had a halogen, a precursor or a large ligand, or was on Mo or a silicide.", "A random 162 steps were searched again on PET-MAD alone, about three times as hard and from another seed. In rev-vdW-DF2 its top was over 0.1 eV lower (about 14% of a typical barrier) in 24, and that much higher in 11. Only 10 of the lower ones were converged saddles that lead to the products, and those were at most 0.5 eV lower.", "As a test of the program alone, VASP made r²SCAN+rVV10 single points on the same structures for 1099 steps of smaller fragments without spin. Its barriers differed from our DFT code's by a mean 0.004 eV (0.6% of their mean size), and by at most 0.03."], "outcome": "The top is a saddle that was converged on DFT's forces, with a negative curvature along its mode. DFT relaxations from its two sides gave the structures before and after it. Those could stop at 0.05 eV/Å, so either may be a shelf and no true minimum.", "top_above_the_reactants_eV": {"rev-vdW-DF2": 0.6, "r²SCAN+rVV10": 0.64, "optB88-vdW": 0.68, "RPBE": 0.74, "range": "0.14 eV, 21% of their mean size (0.08 eV without RPBE)"}, "top_above_the_free_molecule_eV": {"rev-vdW-DF2": -0.98, "r²SCAN+rVV10": -1.03, "optB88-vdW": -0.96, "RPBE": -0.07, "range": "0.96 eV, 126% of their mean size (0.07 eV without RPBE)", "signs": "agree"}, "reaction_energy_eV": {"rev-vdW-DF2": 0.26, "r²SCAN+rVV10": 0.3, "optB88-vdW": 0.3, "RPBE": 0.44, "range": "0.18 eV, 55% of their mean size (0.04 eV without RPBE)", "signs": "agree"}, "rates": {"about": "By transition-state theory, at kT/h over the highest in free energy of the top and the two sides, with no tunnelling, diffusion or count of equivalent paths. Where two fragments meet, a constant is per site, and is to be multiplied by both coverages. The adsorbate's atoms vibrate harmonically on a rigid slab, with imaginary modes and those under 50 cm⁻¹ raised to that, which understates the entropy of what is loosely bound.", "°C": [200, 300, 400], "forward": {"rev-vdW-DF2_zero_point_change_to_the_top_eV": -0.16, "rev-vdW-DF2_prefactor_over_the_top_at_300_°C_per_s": "6.8e+12", "log10_rate_constant_per_s": {"rev-vdW-DF2": [8.0, 8.9, 9.5], "r²SCAN+rVV10": [7.6, 8.5, 9.2], "optB88-vdW": [7.2, 8.3, 9.0], "RPBE": [6.6, 7.7, 8.5], "range": [1.4, 1.2, 1.0], "range_without_RPBE": [0.8, 0.6, 0.5]}}, "backward": {"rev-vdW-DF2_zero_point_change_to_the_top_eV": -0.03, "rev-vdW-DF2_prefactor_over_the_top_at_300_°C_per_s": "8.3e+12", "log10_rate_constant_per_s": {"rev-vdW-DF2": [9.5, 10.1, 10.6], "r²SCAN+rVV10": [9.5, 10.1, 10.6], "optB88-vdW": [9.2, 9.9, 10.4], "RPBE": [9.9, 10.5, 10.9], "range": [0.7, 0.6, 0.5], "range_without_RPBE": [0.3, 0.2, 0.2]}}, "from_the_gas": {"about": "Of an ideal gas that is trapped at every collision, and then either leaves or takes this step, on 15 sites a nm².", "collisions_per_site_and_s_at_10_Pa": [15000.0, 14000.0, 13000.0], "log10_chance_per_collision": {"rev-vdW-DF2": [0.0, 0.0, 0.0], "r²SCAN+rVV10": [0.0, 0.0, 0.0], "optB88-vdW": [0.0, 0.0, 0.0], "RPBE": [-3.2, -3.5, -3.6], "range": [3.2, 3.5, 3.6], "range_without_RPBE": [0.0, 0.0, 0.0]}}}, "in_rev-vdW-DF2": {"apart": {"CH2NH*": "C to 1 Al; N to 1 Al and 1 Ti", "CHNH*": "C to 1 Al and 1 Ti; N to 1 Al and 1 Ti", "H*": "H to 2 Al and 1 Ti"}, "along_the_path": {"before": {"eV_against_the_top_on_the_structures_mesh": -0.64, "parting_C1–H2_Å": 1.1, "bonded": "C to 1 Al; N to 1 Al and 1 Ti"}, "top": {"eV_against_the_top_on_the_structures_mesh": 0.0, "parting_C1–H2_Å": 1.59, "bonded": "C to 1 Al and 1 Ti; H to 1 Al and 1 Ti; N to 1 Al and 1 Ti"}, "after": {"eV_against_the_top_on_the_structures_mesh": -0.17, "parting_C1–H2_Å": 2.26, "bonded": "C to 1 Al and 1 Ti; H to 2 Al and 1 Ti; N to 1 Al and 1 Ti"}}, "at_the_top": {"bonds_to_the_slab_Å": {"C1–Al(s)": [1.98], "C1–Ti(s)": [2.4], "H2–Ti(s)": [1.84], "H2–Al(s)": [1.97], "N4–Al(s)": [1.88], "N4–Ti(s)": [2.37]}, "own_bonds_Å": {"C1–H3": 1.1, "C1–N4": 1.39, "N4–H5": 1.03}, "bader_charge_e": -1.95, "bader_charges_e": {"C1": -0.36, "H2": -0.53, "H3": 0.04, "N4": -1.46, "H5": 0.36}, "work_function_eV": {"clean": 4.3, "with_it": 4.03}, "d_band_centre_of_the_bonded_atoms_when_clean_eV": 1.23, "largest_move_of_a_slab_atom_Å": 0.33, "wavenumbers_cm-1": "751i 233 267 392 455 538 556 681 983 1096 1172 1304 1454 2963 3319", "structure_Å": "C1 0.00 0.00 1.14; H2 -0.55 1.28 0.37; H3 -0.43 0.50 2.02; N4 1.39 -0.02 1.05; H5 1.90 0.66 1.63; Ti(s) 0.65 0.93 -0.99; Al(s) -0.87 -1.46 0.13; Al(s) -0.67 3.21 0.00; Al(s) 2.19 -1.40 0.06"}}, "notes": ["No barrier was sought between the gas and its adsorbed state."], "run_times": ["a search for a fragment's poses with the learned potential PET-MAD (89 atoms): 241 s on 16 vCPUs (Intel Xeon).", "a search for a step's saddles with the learned potential PET-MAD (89 atoms): 690 s on 16 vCPUs (AMD EPYC).", "rev-vdW-DF2 search for a saddle and its ends in our DFT code, with the learned potential PET-MAD choosing the steps (89 atoms): 388 s on 16 vCPUs (AMD EPYC).", "rev-vdW-DF2 relaxation of a slab in our DFT code (84 atoms): 22 s on 16 vCPUs (AMD EPYC).", "rev-vdW-DF2 single point on a slab in our DFT code, with a search for lower electronic states, 3 runs (84 to 89 atoms): 16 to 469 s each on 16 vCPUs (AMD EPYC, Intel Xeon).", "r²SCAN+rVV10 single point on a slab in our DFT code, with a search for lower electronic states, 2 runs (84 to 89 atoms): 87 to 160 s each on 16 vCPUs (AMD EPYC, Intel Xeon).", "optB88-vdW single point on a slab in our DFT code, with a search for lower electronic states, 2 runs (84 to 89 atoms): 23 to 49 s each on 16 vCPUs (AMD EPYC).", "RPBE single point on a slab in our DFT code, with a search for lower electronic states, 2 runs (84 to 89 atoms): 21 to 28 s each on 16 vCPUs (AMD EPYC).", "searches for saddles and their ends with a learned potential, and not DFT (89 atoms): 29 s on one shared H100.", "rev-vdW-DF2 force constants of an adsorbate by finite differences in our DFT code (89 atoms): 561 s on 16 vCPUs (Intel Xeon)."]}